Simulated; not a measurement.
{"formula": "C16H12BrN", "space_group": "C2", "property": "spin–orbit splittings at the band edges", "method": {"name": "r²SCAN with spin–orbit coupling", "program": "dft", "known_error": "In our tests on 11 semiconductors with no atom heavier than tellurium, r²SCAN's split-off energies were typically 5% under the measured ones (in Carrier and Wei, arXiv:cond-mat/0403409), while its gaps are usually too narrow, and its spin splittings have had only one test against measurement (Sakano et al., arXiv:1205.3005)."}, "notes": ["The bands, and so the gap, were made self-consistent with spin–orbit coupling, with no atom moved.", "Coordinates of k are in the reciprocal axes of the conventional cell.", "The remaining notes are on the crystal's structure and ground state.", "In a crystal of molecules, the gap in r²SCAN+rVV10 was typically 35 to 45% narrower than by G₀W₀ in our tests."], "values": {"r²SCAN_gap_without_the_coupling_eV": 3.98, "r²SCAN_gap_with_the_coupling_eV": 3.98, "valence_top_at": "zone-boundary point k = (1, 0, −0.5)", "conduction_bottom_at": "zone-boundary point k = (1, 0, 0)", "valence_spin_splitting_meV": 0, "valence_spin_splitting_coefficient_α_eV_Å": "under 0.05", "conduction_spin_splitting_meV": 0, "conduction_spin_splitting_coefficient_α_eV_Å": "under 0.05"}, "structure": {"cell": {"a": 17.552, "b": 6.616, "c": 10.79, "beta": 99.97}, "sites": [["C", "4c", 0.0056, 0, 0.2526], ["C", "4c", 0.0075, 0.345, 0.8182], ["C", "4c", 0.0227, 0.1523, 0.1729], ["C", "4c", 0.0412, 0.0398, 0.6585], ["C", "4c", 0.0548, 0.3846, 0.7306], ["C", "4c", 0.0719, 0.2328, 0.6495], ["C", "4c", 0.1094, 0.4825, 0.5028], ["C", "4c", 0.122, 0.2844, 0.5553], ["C", "4c", 0.152, 0.1293, 0.4727], ["C", "4c", 0.1744, 0.6274, 0.1047], ["C", "4c", 0.1884, 0.426, 0.0803], ["C", "4c", 0.2071, 0.7197, 0.2165], ["C", "4c", 0.2094, 0.2176, 0.5758], ["C", "4c", 0.2288, 0.9073, 0.7155], ["C", "4c", 0.237, 0.3172, 0.172], ["C", "4c", 0.2434, 0.1101, 0.6924], ["H", "4c", 0.0061, 0.4652, 0.1208], ["H", "4c", 0.0303, 0.8503, 0.2486], ["H", "4c", 0.0597, 0.1214, 0.1047], ["H", "4c", 0.0518, 0.9206, 0.5947], ["H", "4c", 0.0777, 0.5359, 0.7238], ["H", "4c", 0.132, 0.9759, 0.4806], ["H", "4c", 0.1547, 0.1773, 0.3777], ["H", "4c", 0.1621, 0.3557, -0.0075], ["H", "4c", 0.1911, 0.8189, 0.6458], ["H", "4c", 0.1937, 0.8759, 0.2341], ["H", "4c", 0.2463, 0.3346, 0.5481], ["H", "4c", 0.2491, 0.1602, 0.154], ["N", "4c", 0.0999, 0.6438, 0.4616], ["Br", "4c", 0.1082, 0.7832, 0.9828]], "relaxed_in": "r²SCAN+rVV10", "starting_structure": "a measured one from the Crystallography Open Database"}, "ground_state": {"method": "r²SCAN+rVV10", "program": "dft", "energy_above_hull_meV_per_atom": 270, "magnetic_order": "none"}, "notes_on_the_results": {"notes": ["Without the coupling, neither edge is a threefold level that lies clear of the other bands, so no split-off energy is given.", "Spins at the valence edge: the band's two branches lie within 1 meV of each other. Near the zone-boundary point k = (1, 0, −0.5) they have no splitting that is linear in k, or one with a coefficient under 0.05 eV Å. The fit gives about 0.017, which is too small to be resolved here.", "Spins at the conduction edge: the band's two branches lie within 1 meV of each other. Near the zone-boundary point k = (1, 0, 0) they have no splitting that is linear in k, or one with a coefficient under 0.05 eV Å."]}, "run_times": {"this_property": ["r²SCAN single point, 2 runs (60 atoms): 7 s (16 k-points) and 20 s (72 k-points) on 16 vCPUs (AMD EPYC).", "r²SCAN single point with band energies, 2 runs (60 atoms, 16 k-points): 25 s (bands at 34 k-points) and 30 s (bands at 57 k-points) on 16 vCPUs.", "r²SCAN+SOC single point with band energies (60 atoms, 16 k-points, with a search for the band edges over many further k-points): 2.1 min on 16 vCPUs (AMD EPYC).", "Together these used 56 vCPU-minutes."]}}